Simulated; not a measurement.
{"formula": "Cs3La2NpS6", "space_group": "C2/m", "property": "relaxed structure and formation energy", "method": {"name": "r²SCAN+rVV10", "program": "dft", "known_error": "On compounds of Pa to Cm in our tests, with or without rVV10, it missed over 50 measured formation enthalpies by 0.07 to 0.08 eV per atom and 147 volumes by 2.2% on average."}, "notes": ["A learned potential took the relaxation's first steps, and DFT finished it. No distortion of lower symmetry was looked for, except any that an order of spins or orbitals brings, so the crystal may be unstable against one.", "The values with spin–orbit coupling rest on a further run, with no atom moved and the spins started along c. All the others leave it out. With Pa to Cm we haven't tested the coupling's effect on the formation energy against measurement, and it can differ much between functionals and between programs.", "The hull is built from a list of measured and predicted phases of these elements, in the same method. Most of those were relaxed by a learned potential and then loosely by DFT, which in a few left the potential's cell as it was.", "In our tests the cohesive energies of Th to Cm missed by up to 1 eV per atom.", "A label such as Cs1 counts that element's sites, in the structure's order.", "The formation energy is relative to bcc Cs, double hcp La, α-Np and orthorhombic S₈.", "Our list of phases has no other structure of this formula, so none was compared.", "A partly filled 5f shell has several states in r²SCAN, and a calculation can end in one that is up to 0.1 eV per atom above the lowest, with another gap and another ranking of the magnetic orders.", "The moments on neptunium are the spins alone, without the orbital moment, which opposes the spin and is usually as large or larger. The real moments on neptunium, and their order, may be quite different, or they may vanish.", "Neptunium has no stable isotope, so this crystal is radioactive.", "With spin–orbit coupling a gap in r²SCAN+rVV10 is usually too narrow, so it needn't be nearer the real one than the gap without.", "r²SCAN+rVV10 can choose the wrong magnetic order, or give one to a crystal that really has none."], "caution": "Some of these results are doubtful; see the notes after them.", "structure": {"cell": {"a": 7.393, "b": 12.809, "c": 8.403, "beta": 107.02}, "sites": [["Cs", "2a", 0, 0, 0], ["Cs", "4g", 0, 0.3321, 0], ["La", "4h", 0, 0.1661, 0.5], ["Np", "2d", 0, 0.5, 0.5], ["S", "4i", 0.236, 0, 0.689], ["S", "8j", 0.2265, 0.3366, 0.688]], "relaxed_in": "r²SCAN+rVV10", "before_relaxation": {"source": "a calculated one from the Alexandria database", "space_group": "C2/m", "cell": {"a": 7.445, "b": 12.895, "c": 8.438, "beta": 107.11}, "sites": [["Cs", "2a", 0, 0, 0], ["Cs", "4g", 0, 0.3318, 0], ["La", "4h", 0, 0.1665, 0.5], ["Np", "2d", 0, 0.5, 0.5], ["S", "4i", 0.2372, 0, 0.6852], ["S", "8j", 0.2238, 0.3377, 0.6844]]}}, "values": {"formation_energy_eV_per_atom": -2.104, "energy_above_hull_meV_per_atom": 2, "cohesive_energy_eV_per_atom": 4.95, "band_gap_eV": 1.11, "gap_is_direct": true, "least_direct_gap_eV": 1.11, "density_g_per_cm3": 4.83, "volume_Å3_per_atom": 31.7, "magnetic_order": "antiferromagnetic", "kind_of_order_is_decided_in_this_method": false, "net_moment_μB_per_formula_unit": 0.0, "formation_energy_with_spin_orbit_eV_per_atom": -2.089, "band_gap_with_spin_orbit_eV": 0.88, "dimensions_of_bonding": 3, "is_polar": false, "nearest_neighbours_Å": {"Np–S": 2.85, "La–S": 2.91, "Cs–S": 3.5}, "neighbours": {"Cs1": "6 S (4 at 3.50 and 2 at 3.54 Å)", "Cs2": "6 S (4 at 3.50 and 2 at 3.54 Å)", "La": "6 S (4 at 2.91 and 2 at 2.92 Å) [LaS₆ octahedron, angles 83 to 96°]", "Np": "6 S at 2.85 Å [NpS₆ octahedron, angles 86 to 94°]", "S1": "1 Np at 2.85 Å, 2 La at 2.91 Å and 3 Cs (2 at 3.50 and 1 at 3.54 Å)", "S2": "1 Np at 2.85 Å, 2 La at 2.91 and 2.92 Å and 3 Cs (2 at 3.50 and 1 at 3.54 Å)"}, "lowest_mixture_of_other_formulas": [{"formula": "CsLaS2", "space_group": "P6_3/mmc", "share_of_atoms": 0.667, "formation_energy_eV_per_atom": -2.196, "structure_is_by_analogy": true}, {"formula": "CsNpS2", "space_group": "P6_3/mmc", "share_of_atoms": 0.333, "formation_energy_eV_per_atom": -1.926, "structure_is_from": "Alexandria"}], "energy_above_that_mixture_meV_per_atom": 2}, "notes_on_the_results": {"notes": ["Through its 6 S, La shares edges with 3 La and 3 Np. Through its 6 S, Np shares edges with 6 La. That count leaves out Cs.", "The magnetic order is undecided, since the orders that were compared may have ended in different structures or states.", "Its gap is called direct or indirect in the zone of the magnetic cell, which is twice as large as the crystal's primitive cell and folds its bands. r²SCAN puts the filled 5f levels of neptunium too high and the empty ones too low, so the real gap may be much wider than r²SCAN's."]}, "run_times": {"relaxation_and_ground_state": ["The learned potential PET-OMat, first guess at the structure, which DFT may not use (12 atoms): 9 s on 4 vCPUs (Intel Xeon).", "r²SCAN+rVV10 single point (12 atoms, 3×3×3 k-mesh, spin-polarised): 2.7 min on 4 vCPUs (Intel Xeon).", "r²SCAN+rVV10 single point, 11 runs (spin-polarised): from 21 s (24 atoms, 24 k-points, light settings) to 16 min (24 atoms, 64 k-points) on 16 vCPUs, summing to 23 min.", "r²SCAN+rVV10 relaxation (12 atoms, 48 k-points, spin-polarised, 5 steps): 61 s on 16 vCPUs (AMD EPYC).", "r²SCAN+rVV10 single point with band energies, 3 runs (24 atoms, spin-polarised): from 4.0 min (12 k-points, bands at 11 k-points) to 16 min (64 k-points, bands at 88 k-points) on 16 vCPUs, summing to 31 min.", "r²SCAN+rVV10+SOC single point with band energies, 2 runs (24 atoms, 12 k-points): 32 min (bands at 11 k-points) and 2.8 h (with a search for the band edges over many further k-points) on 16 vCPUs (Intel Xeon).", "Together these used 68 vCPU-hours."]}}